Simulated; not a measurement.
{"formula": "AgTe", "space_group": "C2/m", "property": "electric field gradients and quadrupole couplings", "method": {"name": "r²SCAN+rVV10", "program": "dft", "known_error": "In our tests on 74 crystals, 83 quadrupole couplings of various elements lay typically 10% from the measured ones, and within 25% four times in five, though small ones can be far off."}, "notes": ["The gradients are for atoms at rest. Vzz is the tensor's principal value of largest size.", "Spin–orbit coupling is left out, which can move the gradients at and beside Te. In our tests it moved some heavy elements' by next to nothing, and Bi's in Bi₂Se₃ by over half."], "caution": "Some of these results are doubtful; see the notes after them.", "values": {"sites": {"Ag": {"Vzz_1e21_V_per_m2": 4.91, "asymmetry": 0.13, "Vzz_axis": "at 79° to its shortest bond (to Te)"}, "Te": {"Vzz_1e21_V_per_m2": 45.1, "asymmetry": 0.13}}}, "structure": {"cell": {"a": 12.631, "b": 4.036, "c": 4.132, "beta": 105.54}, "sites": [["Ag", "4i", 0.1667, 0, 0.0213], ["Te", "4i", 0.3862, 0, 0.5154]], "relaxed_in": "r²SCAN+rVV10", "starting_structure": "a calculated one from the Alexandria database"}, "ground_state": {"method": "r²SCAN+rVV10", "program": "dft", "energy_above_hull_meV_per_atom": 107, "magnetic_order": "none"}, "notes_on_the_results": {"notes": ["By Löwdin's projections, Ag's d orbitals hold 9.87 electrons, and dxy + dx²−y² − (dxz + dyz)/2 − dz² is −0.01, with z along the axis of Vzz. These counts move charge from anions to cations, so they compare only between sites with like neighbours, and to about 0.03 electron. A positive imbalance makes Vzz more positive, but uneven p orbitals, which aren't counted, often outweigh it.", "At Te, a coarser mesh of k-points may change the gradient by up to a quarter, or by 0.04 × 10²¹ V/m² where it is small.", "The remaining notes are on the crystal's structure and ground state.", "Another structure of this formula, a measured one (COD 9003495) in space group Pnma, lies 98 meV per atom below the crystal."]}, "run_times": {"this_property": ["r²SCAN+rVV10 single point with electric field gradients, 2 runs (4 atoms): 28 s (4,000 k-points) and 72 s (10,800 k-points) on 16 vCPUs (Intel Xeon).", "r²SCAN+rVV10 single point (4 atoms, 2,304 k-points): 20 s on 16 vCPUs (AMD EPYC).", "Together these used 32 vCPU-minutes."]}}